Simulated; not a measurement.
{"formula": "AlN", "space_group": "F-43m", "property": "point defect", "of": {"defect": "Si on N's site"}, "method": {"name": "r²SCAN supercell at one k-point, searched from several starting structures in PBEsol, relaxed in VASP, given its energies by single points in our DFT code, corrected for its size, and set against HSE06's band edges", "program": "VASP 6.6.1 for the supercells' structures, with our DFT code for their energies, our DFT code for the band edges and the permittivity, and pydefect 0.10.1 for the correction", "known_error": "Twenty-four acceptors' levels were 0.26 eV from measured ones on average, and mostly too deep; formation energies were 0.5 eV off for Schottky and Frenkel pairs, nearly all in halides, and a like calculation of neutral oxygen vacancies was 0.8 eV off. All those tests but the oxygen vacancies' had VASP's energies for the supercells, and not our DFT code's. The cells weren't relaxed again in our DFT code, which would usually change the energies only slightly. A capture's relaxation and emission peak are more sensitive to that."}, "notes": ["Aligned by the mean electrostatic potential, HSE06's valence-band top lies 0.68 eV below r²SCAN's, and its conduction-band bottom 0.06 eV below r²SCAN's, whose gap is 3.93 eV with the supercell's settings. Unless it is said below, a deep level stays put while those edges move, so its depth changes by that edge's shift.", "N₂ is taken as no richer than at 1000 K and 1 bar, and all else is at 0 K.", "The remaining notes are on the crystal's structure and ground state.", "The gap in r²SCAN is typically 20 to 30% too narrow, by our tests."], "caution": "The crystal's structure or ground state is in some doubt; see the notes after the results.", "structure": {"cell": {"a": 4.37}, "sites": [["Al", "4a", 0, 0, 0], ["N", "4c", 0.25, 0.25, 0.25]], "relaxed_in": "r²SCAN", "starting_structure": "a calculated one from the Materials Cloud three-dimensional crystals database, as copied in the data set Massive Atomic Diversity"}, "values": {"host_band_gap_eV": 4.55, "stable_charges": [3, 2, 1, 0, -1], "further_charges_may_be_stable": true, "transition_levels": [{"charges": "+3/+2", "above_valence_band_eV": 1.18, "below_conduction_band_eV": 3.37}, {"charges": "+2/+1", "above_valence_band_eV": 1.62, "below_conduction_band_eV": 2.93}, {"charges": "+1/0", "above_valence_band_eV": 2.4, "below_conduction_band_eV": 2.15}, {"charges": "0/-1", "above_valence_band_eV": 3.25, "below_conduction_band_eV": 1.31}], "formation_energy_with_fermi_level_at_valence_band_top_eV": {"+3": 0.75, "+2": 1.93, "+1": 3.56, "0": 5.96, "-1": 9.21}, "formation_energy_with_fermi_level_in_mid_gap_eV": 5.83, "growth_for_these_energies": {"favours_the_defect": "most", "chemical_potentials_from_elements_at_0_K_eV": {"Si": 0.0, "N": -3.21}, "in_equilibrium_with": ["elemental Al", "elemental Si"]}, "unpaired_electrons": {"+3": 0, "+2": 3, "+1": 2, "0": 1, "-1": 0}, "capture_of_a_carrier": {"charge_before": -1, "captures": "hole", "zero_phonon_line_eV": 3.25, "relaxation_energy_eV": null, "mean_phonon_energy_meV": null, "huang_rhys_factor": null, "classical_barrier_to_nonradiative_capture_eV": null, "emission_peak_if_radiative_eV": null, "emission_width_at_300_K_eV": null}}, "measured": ["Measured on AlN (P63mc): defect level below the conduction band 0.32 eV (for Si, donor, activation energy, Hall effect).", "Measured on AlN (P63mc): defect level below the conduction band 250 meV (for Si, donor ionization energy).", "Measured on AlN (P63mc): defect level below the conduction band 60 meV (for Si, donor).", "Measured on AlN (P63mc): defect level below the conduction band 250 meV, or 0.25 eV (for Si, donor).", "Measured on AlN (P63mc): defect level below the conduction band 62 meV (for Si, donor).", "Measured on AlN (P63mc): defect level below the conduction band 250 meV (for Si, donor)."], "ground_state": {"method": "r²SCAN", "program": "our DFT code", "energy_above_hull_meV_per_atom": 24, "magnetic_order": "none"}, "notes_on_the_results": {"notes": ["Charges from +3 to −1 were calculated, in a supercell of 72 atoms whose images lie 9.8 Å apart. There, at one mean-value k-point, away from Γ, VASP relaxed 15 defect structures with PBEsol, and then, with r²SCAN, the best at each charge that the defect held. A relaxation stops, often at its first step in the second functional, once it is predicted to gain under 4 meV more in the first or 8 meV in the second, and that gain is counted. One that runs out of steps may have up to 50 meV left. The size correction (after Kumagai and Oba) uses a static permittivity of 8.0.", "The formation energies and levels are from single points in our DFT code with r²SCAN, at the same k-point, on the structures that VASP relaxed: the perfect cell's and the defect's at charges of +3, +2, +1, 0 and −1. The elements' energies are our DFT code's too, as the chemical potentials are. The structures, the spins, the orbitals that decide which states count and the relaxation that follows a capture are VASP's. So are r²SCAN's own gap and band edges above.", "At a charge of −1, it has 4 Al at 2.18 Å, where N had 4 Al at 1.89 Å. At a charge of 0, with one unpaired electron and 41% of the atoms' spin on one Si, it has 4 Al at 2.20 to 2.24 Å, where N had 4 Al at 1.89 Å. At a charge of +1, with two unpaired electrons and 42% of the atoms' spin on one Si, it has 4 Al at 2.27 to 2.30 Å, where N had 4 Al at 1.89 Å. At a charge of +2, with three unpaired electrons and 42% of the atoms' spin on one Si, it has 4 Al at 2.34 Å, where N had 4 Al at 1.89 Å. At a charge of +3, it has 2 N at 1.90 Å and 3 Al at 2.28 Å, where N had 4 Al at 1.89 Å (of which 1 Al is now 3.32 Å away), and lies 1.3 Å off the site.", "At a charge of −1 the defect can capture a hole from the valence-band top, which frees 3.25 eV. The energy that the atoms then give to phonons is too sensitive to the small forces that were left on the initial structure, so it isn't given, and nor is what follows from it. Any error in HSE06's gap passes into these energies.", "The size correction reaches 2.7 eV, so the energy at a charge of +3 is less sure. No charge more positive than +3 was calculated, though it may reach one, so a level may be missing, and the formation energy too high. Each charge's spin was chosen in PBEsol, at a k-point that splits degenerate levels, so a higher one may be the true one. Only the nearest neighbours are listed, so longer bonds may be left out. HSE06 often makes so wide a gap too narrow, by a few tenths of an eV or, in the widest, by over 2 eV, so levels may lie further from one edge or both than is given, and one just inside the true gap may be missed. The edges' error also passes into the formation energies of charged states, and of those with a shallow or localised carrier.", "The remaining notes are on the crystal's structure and ground state.", "The crystal lies 24 meV per atom above another structure of this formula, a measured one (COD 9008860) in space group P6_3mc."]}, "run_times": {"this_property": ["Our DFT code, r²SCAN single point, 7 runs: from 3 s (2 atoms, 432 k-points) to 69 s (72 atoms, 1 k-point, spin-polarised) on 4 vCPUs (Intel Xeon), summing to 3.7 min.", "Our DFT code, HSE06 single point with band energies (2 atoms, 6×6×6 k-mesh, bands at 1 k-point): 2 s on 16 vCPUs (Intel Xeon).", "Our DFT code, r²SCAN single point with band energies (2 atoms, 10×10×10 k-mesh, bands at 4 k-points): 6 s on 4 vCPUs (Intel Xeon).", "Our DFT code, r²SCAN DFPT Γ-point phonons, permittivity and Born charges with their ground state (2 atoms, 432 k-points, further k-points of its own for the field's response): 6 s on 4 vCPUs (Intel Xeon).", "pydefect, finite-size charge corrections, 18 runs: 2 to 3 s each on 4 vCPUs, summing to 46 s.", "Its runs, timed or not, include those on the perfect crystal, and any on an element, but not those behind its hull of competing phases."]}}